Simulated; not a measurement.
{"formula": "Ni3(O2)4", "space_group": "R-3", "property": "Bader charges", "method": {"name": "r²SCAN+U (U = 2.4 eV on Ni), with Bader's analysis of the density", "program": "our DFT code", "known_error": "In our tests on over 100 crystals, our DFT code's and VASP's mean charges of an element differed by 0.01 e in the median, and by about 0.3 e at most, in perchlorates, where our DFT code's match a calculation with all the electrons."}, "notes": ["Sites are numbered by element in the order of the structure's list, and are given only where an element's atoms differ by 0.05 e or more.", "A Bader charge is not an oxidation state: in a salt it's usually smaller, and in an alloy it also counts how the atoms share the space.", "Our own script averages the atoms' charges, and gives any maximum of the density on a bond between two like atoms of a non-metal or metalloid to those atoms.", "Electrons between the atoms, as in an electride, count as an atom's unless the density has a maximum there.", "The remaining notes are on the crystal's structure and ground state.", "r²SCAN+U can choose the wrong magnetic order, or give one to a crystal that really has none."], "caution": "The crystal's structure or ground state is in some doubt; see the notes after the results.", "structure": {"cell": {"a": 6.67, "c": 8.052}, "sites": [["Ni", "9d", 0.5, 0, 0.5], ["O", "6c", 0, 0, 0.0902], ["O", "18f", 0.0491, 0.4352, 0.0258]], "relaxed_in": "r²SCAN+U (U = 2.4 eV on Ni)", "starting_structure": "a calculated one from the Open Quantum Materials Database"}, "values": {"mean_charges_e": {"Ni": 1.38, "O": -0.52}, "charges_of_unlike_sites_e": {"O1": -0.63, "O2": -0.48}, "mean_basin_volumes_Å3": {"Ni": 8.2, "O": 9.9}}, "ground_state": {"method": "r²SCAN+U", "program": "our DFT code", "energy_above_hull_meV_per_atom": 92, "magnetic_order": "ferrimagnetic"}, "notes_on_the_results": {"notes": ["The remaining notes are on the crystal's structure and ground state.", "In its magnetic order, a distortion strains the crystal by up to 0.2%, which is averaged out in the structure that is given.", "The crystal comes out as a metal with its U, which suits insulators: a U favours moments, and an order of charges or orbitals that would open a gap can be missed."]}, "run_times": {"this_property": ["Our DFT code, r²SCAN+U single point with Bader charges (11 atoms, 864 k-points, spin-polarised): 88 s on 16 vCPUs (Intel Xeon)."]}}